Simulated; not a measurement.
{"film": "amorphous InGaZnO₄ of low density (5.53 g/cm³)", "defect": "one added H", "method": "Plane-wave PAW DFT in VASP 6.6.1, with the potentials In_d, Ga_d_GW, Zn, O and H, at 450 eV, in a periodic amorphous cell of about 72 metal atoms, made self-consistent at the one k-point (¼, ¼, ¼). Each run begins with a rough one in PBEsol, which in a charged cell gives a BRMIX warning, as it starts from neutral atoms. Every run is a single point at a structure that r²SCAN relaxed in our DFT code, in a cell that a learned potential had quenched. A defect's structure is a minimum from a search about one site. It needn't be the lowest there, nor its charge the stable one. The cell has one defect for about 100 O, and a uniform background cancels any charge. Its O are matched to the perfect film's by the least movement, which also names any vacant site, and a distance from the defect is from the nearest of that site and its H. r²SCAN and LAK are meta-GGAs, and HSE06 is a screened hybrid. A quadrupole coupling, as NMR sees it, is C_Q = eQV_zz/h, where V_zz is the largest principal value in size of the electric field gradient at the nucleus, with the atoms at rest and no spin. η is that tensor's asymmetry, from 0 to 1, and near 1 the sign of C_Q means little. Q is 2.85783 for ²H, −25.58 for ¹⁷O, 772 for ¹¹⁵In, 107 for ⁷¹Ga and 122 for ⁶⁷Zn, in mb (Pyykkö, Mol. Phys. 116, 1328, 2018), the last good to 8%. The cores are frozen, so their polarisation is left out. The atoms described are any H, any hydroxyl's O, the nearest metal to any H on metal and, where electrons are trapped, the nearby metal or pair of metals whose spheres gain most s electrons in r²SCAN. Beside an H, those must also match the metals that hold the electrons in our DFT code. If that leaves no O or no metal, the most changed one is added, which is that within 4 Å whose 1s level the defect moves most, up or down. In, Ga and Zn count as bonded to O within 2.65, 2.35 and 2.5 Å, and to H within 2.45, 2.2 and 2.25, and H to O within 1.3.", "film's_making": "The film is modelled by 8 cubic, periodic and stoichiometric cells of 168 atoms, with no surface and no hydrogen of their own. A learned potential cooled each from a melt, at 10 K/ps from 1,900 to 700 K, in a swollen box that it then released, which left it less dense, with wider voids. r²SCAN relaxed the cells to zero pressure, though a cube keeps a shear stress of about 1 GPa, and aged them: it put a vacancy (neutral, and +2) or a proton at each O, or a hydride beside each metal atom, relaxed, undid that and relaxed again, and kept any form that was over 0.04 eV lower with no O–O or metal–metal bond. A wider search can still find lower ones. A sputtered or ALD film isn't made so, and its structure may differ.", "known_errors": "Against PySCF's r²SCAN with all electrons in 11 small molecules, the gradients at In, Ga and Zn were on average 10 to 12% too small with the usual potentials, and 2 to 4% with semicore ones, which free the next s and p shells. With either they were about 4% too small at O, and 3% too large at H. In four cells of amorphous InGaZnO₄, semicore potentials raised In's by 10%, Ga's by 9% and Zn's by 4%. No value here is corrected for that. In five defects' cells with the usual potentials, a cutoff of 600 eV or four k-points moved an element's in r²SCAN by under 1% on average. No larger cell was tried, and no second code has repeated a film.", "lab_check": "Against seven measured couplings of Zn, Ga and O in crystalline oxides and hydroxides, r²SCAN's median miss was 20%, which misses our bar of 15%, LAK's 20% and HSE06's 18%. r²SCAN's were 20 to 26% too small at three Ga, 43% at the one Zn, and up to 17% too large at three O. With semicore potentials, which we tried afterwards, its median miss was 18%. We found none at In or H, or in a film.", "series": "Quadrupole couplings: added H atoms in amorphous InGaZnO₄ of low density (5.53 g/cm³)", "cell": {"name": "cell 5, site 101, from a later search", "atoms_with_no_defect": "In24 Ga24 Zn24 O96", "side_Å": 13.09, "film's_density_g/cm³": 5.53}, "charge": "+1", "hydrogen_is": "a hydroxyl", "atoms_within_4_Å_of_the_defect_or_described_below,_by_their_numbers_in_this_cell,_xyz_in_Å": "H 168: 0.00 0.00 0.00; O 112: 0.43 -0.75 -0.49; O 166: -0.75 1.42 0.88; Ga 36: 0.84 0.02 -2.18; Zn 52: -1.29 -2.01 -0.42; Zn 62: 1.15 -1.97 1.06; Zn 59: 0.02 2.41 -0.76; O 97: -0.63 1.26 -2.25; O 141: -0.74 -2.33 1.35; Ga 43: -0.16 1.07 2.64; O 110: 1.79 1.63 -1.61; O 77: -2.42 -1.12 -1.70; O 120: 1.74 1.72 2.18; O 73: 2.79 -1.28 1.64; O 157: 0.83 -0.28 3.51; Zn 53: -2.52 0.98 -2.49; O 158: 2.61 -0.66 -2.59; O 104: 0.07 -0.97 -3.63; Zn 57: -1.80 2.91 1.59; Ga 39: 2.55 0.15 2.78; O 145: -1.98 0.44 3.42", "nuclei": [{"nucleus": "²H of atom 168", "is": "a hydroxyl's H", "neighbours_(and_how_many_O_each_metal_has)": "nearest O at 0.993 and 1.83 Å; its O has Ga at 1.90 Å (5 O), Zn at 2.10 Å (4 O), Zn at 2.13 Å (4 O)", "C_Q_MHz": {"r²SCAN": 0.213, "LAK": 0.211, "HSE06": 0.213}, "η": {"r²SCAN": 0.1, "LAK": 0.1, "HSE06": 0.1}}, {"nucleus": "¹⁷O of atom 112", "is": "a hydroxyl's O", "neighbours_(and_how_many_O_each_metal_has)": "Ga at 1.90 Å (5 O), Zn at 2.10 Å (4 O), Zn at 2.13 Å (4 O); H at 0.993 Å", "from_the_defect_Å": 0.99, "in_the_perfect_film": "Ga at 1.83 Å (5 O), Zn at 1.96 Å (4 O), Zn at 2.03 Å (4 O), Zn at 2.23 Å (4 O)", "moved_from_there_Å": 0.61, "in_the_perfect_film_in_r²SCAN": {"C_Q_MHz": -2.38, "η": 0.58}, "C_Q_MHz": {"r²SCAN": -5.22, "LAK": -5.51, "HSE06": -5.22}, "η": {"r²SCAN": 0.77, "LAK": 0.67, "HSE06": 0.81}}, {"nucleus": "⁶⁷Zn of atom 62", "is": "the most changed metal within 4 Å", "neighbours": "O at 1.87, 1.94, 2.09 and 2.10 Å; nearest metal Zn at 2.85 Å", "from_the_defect_Å": 2.52, "in_the_perfect_film": "O at 1.90, 1.96, 1.98 and 2.06 Å; nearest metal Zn at 2.73 Å", "moved_from_there_Å": 0.32, "in_the_perfect_film_in_r²SCAN": {"C_Q_MHz": -21.4, "η": 0.77}, "C_Q_MHz": {"r²SCAN": -35.6, "LAK": -35.8, "HSE06": -37.5}, "η": {"r²SCAN": 0.4, "LAK": 0.41, "HSE06": 0.38}}], "other_atoms_within_4_Å": {"columns": "the atom (and its neighbours), its distance from the defect in Å, C_Q in MHz in the perfect film in r²SCAN, the same here in r²SCAN, LAK and HSE06, and η here in r²SCAN", "rows": ["O 166 (GaZn2, was GaZn3) 1.83 4.24 4.94 4.65 5.09 0.57", "Ga 36 (5 O) 2.34 -7.0 14.6 14.8 15.3 0.28", "Zn 52 (4 O) 2.42 14.4 -34.3 -34.5 -36.3 0.55", "Zn 59 (5 O) 2.53 -32.1 -21.0 -21.4 -21.6 0.71", "O 97 (GaZn3) 2.66 3.63 3.38 3.17 3.51 0.42", "O 141 (InZn2) 2.79 -5.19 3.48 3.31 3.59 0.27", "Ga 43 (5 O) 2.86 -19.1 -17.6 -17.8 -18.5 0.62", "O 110 (InGa2Zn) 2.90 -2.28 -2.20 -2.16 -2.25 0.50", "O 77 (InZn3) 3.16 -2.48 3.24 2.96 3.42 0.86", "O 120 (Ga3) 3.27 4.78 4.75 4.39 4.98 0.92", "O 73 (GaZn2) 3.48 5.37 5.39 4.86 5.61 0.37", "O 157 (Ga2Zn) 3.62 5.74 5.15 4.80 5.36 0.10", "Zn 53 (5 O) 3.67 -22.6 -26.9 -27.5 -28.0 0.39", "O 158 (InGa2) 3.74 5.18 5.23 4.74 5.52 0.60", "O 104 (GaZn3) 3.76 2.22 2.44 2.33 2.54 0.58", "Zn 57 (4 O) 3.77 26.9 -28.4 -28.8 -29.6 0.96", "Ga 39 (4 O) 3.78 21.7 24.0 23.9 25.0 0.22", "O 145 (InGaZn2) 3.98 2.57 2.33 2.27 2.38 0.31"]}, "run_times": ["r²SCAN ground state, with core levels and field gradients, in VASP, 2 runs (168 to 169 atoms): 562 to 653 s each on 16 vCPUs (AMD EPYC, Intel Xeon).", "LAK ground state, with core levels and field gradients, in VASP (169 atoms): 798 s on 16 vCPUs (Intel Xeon).", "HSE06 ground state, with core levels and field gradients, in VASP (169 atoms): 3,733 s on 16 vCPUs (AMD EPYC)."]}